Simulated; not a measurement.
{"formula": "Ru5Si3", "space_group": "Pbam", "property": "lattice thermal conductivity", "of": {"temperature_K": 300}, "method": {"name": "the phonons' Boltzmann equation with three-phonon, four-phonon and isotope scattering but none by electrons, and wave-like tunnelling between branches, on forces from r²SCAN", "program": "The DFT code, phono3py 4.13 and FourPhonon 1.3, with our own scripts for the force constants", "known_error": "In our test on six metals, against the lattice's part in published calculations that have the electrons' scattering, three came within 15% and three were about 2 to 4 times too high, and four carbides and nitrides that we checked for their high values were 4 to 9 times too high."}, "notes": ["The conductivity is a mean over directions, for the perfect lattice as it is at 0 K, whether or not that survives to this temperature.", "The force constants were fitted to the forces in 86 randomly displaced supercells, without the long-range forces of Born charges, which need a gap.", "In r²SCAN the crystal has no gap, or one of under 0.1 eV. Heat that electrons carry, which is most of a good metal's, is left out, and so is their scattering of phonons. In our test, InAs, InSb and black phosphorus, whose calculated gaps are under 0.1 eV, came within 13% of their measured conductivities. Cu, TiC and θ-TaN came within 15% of the lattice's part in published calculations that have that scattering, but W was 4 times as high. Al was about 2 to 3.5 times as high as published even without it. TiN, HfN, TaC and NbC, which were checked for their high values, were 4 to 9 times as high as published lattice parts.", "The strongest bonds set the cubic forces' share, which says little of a loosely held atom.", "The carriers' medians are weighted by the heat that each mode carries, and that of the free path needn't be the product of the other two. These medians follow whichever modes still carry the heat, so more scattering can raise them.", "Branches are counted from the lowest at each wavevector.", "The phonons' mesh has 495 wavevectors, and a listed mode's share of the heat is that of all its equivalent wavevectors together. The modes nearest Γ also stand for the longer waves that the mesh misses, so their shares, and those of the lowest frequencies, depend on the mesh.", "Tunnelling between branches is in the conductivity, and is left out of the shares of the heat and of the medians. Tunnelling isn't calculated again for any figure in grains, with one isotope or without four-phonon scattering.", "The grains' walls are taken to scatter every phonon.", "The heat capacity and the diffusivity too are the vibrations' alone.", "The supercells' electrons are smeared by 0.2 eV, which weakens any anomaly that comes from the Fermi surface.", "Wavevectors q are in the reciprocal axes of the conventional cell."], "caution": "The crystal's structure or ground state is in some doubt; see the notes after the results.", "values": {"conductivity_W_per_m_K": 3.7, "conductivity_by_axis_W_per_m_K": {"a": 3.1, "b": 3.6, "c": 4.5}, "isotopically_pure_conductivity_W_per_m_K": 3.8, "conductivity_in_100_nm_grains_W_per_m_K": 2.7, "lattice_thermal_diffusivity_mm2_per_s": 1.3, "isochoric_heat_capacity_MJ_per_m3_K": 2.89, "heat_carriers": {"median_free_path_nm": 27, "median_speed_km_per_s": 3.4, "median_lifetime_ps": 7.3, "percent_of_heat_capacity_that_carries_half_the_heat": 0.42}, "frequency_below_which_heat_is_carried_cm-1": {"50%": 67, "90%": 176}, "percent_of_heat_by_frequency_cm-1": {"0 to 50": 30, "50 to 75": 33, "75 to 100": 10, "100 to 125": 7, "125 to 150": 5, "150 to 175": 5, "175 to 200": 4, "200 to 225": 4, "over 225": 2}, "percent_of_heat_by_branch": {"1": 15, "2": 27, "3": 26, "4": 3, "5": 5, "6": 2, "7 to 48": 21}, "modes_that_carry_the_most_heat": [{"branch": 3, "at": "q = (0, 0, 1/11)", "equivalent_wavevectors": 2, "frequency_cm-1": 52, "speed_km_per_s": 6.7, "lifetime_ps": 25, "percent_of_heat": 5.6}, {"branch": 3, "at": "q = (1/9, 0, 1/11)", "equivalent_wavevectors": 4, "frequency_cm-1": 71, "speed_km_per_s": 6.5, "lifetime_ps": 15, "percent_of_heat": 5.1}, {"branch": 3, "at": "q = (0, 1/5, 1/11)", "equivalent_wavevectors": 4, "frequency_cm-1": 70, "speed_km_per_s": 6.4, "lifetime_ps": 14, "percent_of_heat": 4.5}, {"branch": 3, "at": "q = (0, 1/5, 0)", "equivalent_wavevectors": 2, "frequency_cm-1": 46, "speed_km_per_s": 6.5, "lifetime_ps": 16, "percent_of_heat": 2.9}, {"branch": 2, "at": "q = (1/9, 0, 0)", "equivalent_wavevectors": 2, "frequency_cm-1": 28, "speed_km_per_s": 3.9, "lifetime_ps": 41, "percent_of_heat": 2.8}, {"branch": 2, "at": "q = (0, 0, 1/11)", "equivalent_wavevectors": 2, "frequency_cm-1": 30, "speed_km_per_s": 3.8, "lifetime_ps": 37, "percent_of_heat": 2.7}, {"branch": 2, "at": "q = (1/9, 1/5, 0)", "equivalent_wavevectors": 4, "frequency_cm-1": 38, "speed_km_per_s": 3.7, "lifetime_ps": 25, "percent_of_heat": 2.6}, {"branch": 2, "at": "q = (0, 1/5, 0)", "equivalent_wavevectors": 2, "frequency_cm-1": 26, "speed_km_per_s": 3.8, "lifetime_ps": 40, "percent_of_heat": 2.5}], "heat_capacity_weighted_anharmonic_linewidth_percent_of_frequency": 3.0, "cubic_forces_at_classical_thermal_displacements_percent_of_harmonic": 16, "four_phonon_percent_of_heat_carrying_phonons_scattering": 7, "tunnelling_percent_of_conductivity": 12}, "structure": {"cell": {"a": 5.234, "b": 9.784, "c": 4.018}, "sites": [["Ru", "2a", 0, 0, 0], ["Ru", "4g", 0.1579, 0.2731, 0], ["Ru", "4h", 0.1654, 0.6094, 0.5], ["Si", "2c", 0, 0.5, 0], ["Si", "4h", 0.1302, 0.8636, 0.5]], "relaxed_in": "r²SCAN", "starting_structure": "a calculated one from the Materials Project"}, "ground_state": {"method": "r²SCAN", "program": "dft", "energy_above_hull_meV_per_atom": 38, "magnetic_order": "none"}, "notes_on_the_results": {"notes": ["The conductivity would be 7% higher without four-phonon scattering, and unchanged in the relaxation-time approximation.", "Our own correction for the longest sound waves, which phono3py's mesh samples poorly, gives 15% of the conductivity.", "A separate calculation of its harmonic spectrum, by frozen waves, found no imaginary mode at its own wavevectors.", "The remaining notes are on the crystal's structure and ground state.", "Learned potentials relaxed some other structures of this formula and put them higher, and DFT didn't calculate them, so one may still be lower."]}, "run_times": {"this_property": ["Drawing of randomly displaced supercells: 2 s on 4 vCPUs (AMD EPYC).", "r²SCAN single point, 90 runs: from 28 s (48 atoms, 36 k-points) to 97 s (80 atoms, 36 k-points) on 16 vCPUs (AMD EPYC), summing to 85 min.", "phono3py and FourPhonon, phonon Boltzmann transport with three-phonon scattering and randomly sampled four-phonon processes, after a fit of force constants to given forces (16 atoms, 495 three-phonon q-points): 3.7 min on 16 vCPUs (AMD EPYC).", "Together these used 24 vCPU-hours."]}}